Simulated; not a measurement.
{"property": "binding of a point defect to a dislocation", "host": "GaSb", "host_structure": "zinc-blende", "dislocation": "90° Shockley partial", "burgers_vector": "1/6⟨112⟩, 2.50 Å long", "line": "⟨110⟩", "glide_plane": "{111}", "core": "Sb core", "form": "glide set, with the double-period reconstruction", "defect": "In in place of Ga", "series": ["Substitutes for Ga, and its vacancy, at the 90° Shockley partial (Sb core; double period) in GaSb, by defect", "In in place of Ga at the dislocations of GaSb, by dislocation"], "definition": "The defect's energy in the perfect crystal less that at its best place found at the core, each over the same cell without it, so that a positive value means attraction. The defect is defined by the atoms added and removed, and may take any shape. The main value has the Fermi level at the middle of each method's own gap, and on each side the charge that HSE06 makes stable there, among those found. The cores' own bands keep their filling.", "cell": "A periodic cell of 576 atoms, 17.3 Å long along the line, has two straight dislocations of opposite sign, joined by a ribbon of intrinsic stacking fault. Each lies 21 Å from the nearest other, and the cell was strained to cancel its mean stress, except along the line. The two cores are chemically unlike, and can carry opposite charges, which shifts each one's electrostatic potential. One dislocation takes the defect.", "method": "Plane-wave PAW DFT in our DFT code, at 0 K, with no vibrations or spin–orbit coupling. Every run has a cutoff of 330 eV (the middle of its fade, and below the program's default for many elements), with our DFT code's larger frozen core for Sb, and Gaussian smearing of 0.01 eV. r²SCAN relaxed the structures, at its own lattice. The values in HSE06 and a dielectric-dependent r²SCAN hybrid (6.4% exact exchange, which is 1/ε∞ in r²SCAN) are single points on those. Each supercell's energy follows our DFT code's search for lower electronic states, magnetic ones included. The reference is a perfect supercell of 576 atoms with the same length along the line. Forces are under 0.02 eV/Å, at the k-point (¼, ¼, ¼). Charged cells have Kumagai and Oba's correction, with r²SCAN's static permittivity (a mean of 16.8), and the two cells are aligned by the potential at the atoms farthest from the cores. A charge counts only where our own test finds its carriers bound to the defect, and not spread through the cell or along a core. A carrier that only a hybrid's own relaxation would trap is missed.", "search": "At the core the learned potential PET-MAD made 65 relaxations, from unlike sites and from random leaps. At each charge of the main search another learned potential relaxed 45 starts. DFT relaxed 30 structures: the lowest of those and some sites picked for their strain or bonding, and at other charges its own lowest and some with a bond opened, and some in or beside the form in which the clean core traps a pair of carriers. The perfect crystal was searched likewise, with 4 in DFT.", "known_errors": "This kind of calculation missed its small check against measurements. In Si, r²SCAN binds neutral O 44% and neutral B 90% more strongly than measured, and neutral Au 53% more weakly, though measurements average over sites. A weaker check of sites, mostly against images of nitride alloys, passed with 9 of 10: in eight cases in GaN, AlN and diamond (four from one experiment) r²SCAN puts the solute on the observed side of the core, as its size alone would, and in GaN it picks the dislocation that gathers more Al, but not the one that gathers more Mg. Binding energies in other hosts, and the charge levels, are unchecked. In 15 repeats, a cell with 1.8 times the atoms changed r²SCAN's binding by 0.025 eV (3%) on average, and by up to 0.08 eV (20%) for a charged dopant in GaAs. In 5, a longer line changed it by 0.016 eV (1%) on average. In 29 random cases, two searches from different seeds, one twice as wide and neither with exchanges of atoms, gave main values within 0.05 eV in 25. For a vacancy and an interstitial in SiC they differed by 0.6 and 0.7 eV (19 and 66%). In 6 cases the energy at some charge differed by over 0.1 eV, so the other charges and the levels are less sure. On 67 bindings in 14 semiconductors, r²SCAN in VASP differed by 0.024 eV (2%) on average, and at most by 0.18 eV (43%), for Cu in InP. That leaves out five in which VASP ended in another spin state, and those in which it gave no value. In 58 tests of r²SCAN, PBEsol and RPBE on small cells, these settings gave forces within 0.5% of those at 600 eV with the default cores.", "doubts": ["Some of these results are doubtful; see the notes after them."], "charge": {"at_the_core": 0, "in_the_perfect_crystal": 0}, "binding_energy_eV": {"r²SCAN": 0.25, "HSE06": 0.24, "dielectric-dependent r²SCAN hybrid": 0.26}, "agreement": "All find attraction. They span 0.02 eV, or 8% of their mean size.", "by_charge": {"+2": {"r²SCAN at the core": "leaves holes in a band", "r²SCAN in the perfect crystal": "leaves holes in a band"}, "0": {"r²SCAN at the core": "4 Sb at 2.81–2.89 Å, 0.0 μB", "r²SCAN in the perfect crystal": "4 Sb at 2.79 Å, 0.0 μB", "binding_eV": {"r²SCAN": 0.25, "HSE06": 0.24}}, "−2": {"r²SCAN at the core": "4 Sb at 2.82–2.89 Å, 0.0 μB, but not stable while the clean core is neutral, so the core itself may hold these carriers", "r²SCAN in the perfect crystal": "leaves electrons in a band"}, "−3": {"r²SCAN at the core": "4 Sb at 2.83–2.89 Å, 1.0 μB, but not stable while the clean core is neutral, so the core itself may hold these carriers", "r²SCAN in the perfect crystal": "not calculated"}}, "charge_levels": {"about": "Transitions between the charges that count, in eV above the perfect crystal's valence edge, so with no shallow, hydrogen-like ones. HSE06 has only the charges that r²SCAN makes stable, or nearly so, in or near its gap, at the core or in the crystal. The core's are given only within the window in which the clean core stays neutral, as judged by the clean array's bands and by opening a bond to trap two carriers. Here it's narrowed by a deeper trap, which separate runs found by relaxing a guest's charged form without the guest.", "r²SCAN": {"crystal's_gap": 0.42, "in_the_perfect_crystal": "none found", "window": [0.07, 0.2], "at_the_core": "none found", "binding_eV_with_the_Fermi_level_at_the_window's_ends": [0.25, 0.28]}, "HSE06": {"crystal's_gap": 0.78, "in_the_perfect_crystal": "none found", "window": [0.1, 0.42], "at_the_core": "none found", "binding_eV_with_the_Fermi_level_at_the_window's_ends": [0.24, 0.24]}}, "by_place": {"about": "r²SCAN's binding at each unlike place that it relaxed, with the charge 0 there and in the perfect crystal. It leaves out 2 where the defect didn't hold that charge or the other dislocation changed, which may be lower.", "columns": ["x from the core's middle (Å)", "y", "the clean site's volume (% over the crystal's)", "nearest atoms", "binding (eV)"], "rows": [[2.8, 3.6, 6.3, "4 Sb at 2.81–2.89 Å", 0.25], [-1.1, 3.7, 4.7, "4 Sb at 2.80–2.87 Å", 0.22], [1.1, 0.3, 2.3, "4 Sb at 2.80–2.84 Å", 0.08], [11.6, 10.9, 0.1, "4 Sb at 2.79–2.80 Å", 0.0, "between the dislocations"], [-2.2, -7.1, -3.6, "4 Sb at 2.75–2.76 Å", -0.16]]}, "structures_in_r²SCAN": {"about": "Of the main states. Atoms are given in Å from the guest, with z along the line, and at the core y normal to {111}. The crystal's nearest neighbours are 2.66 Å apart. A Löwdin charge depends on its basis, and suits only a comparison of the two places.", "clean_core": {"period_ang": 8.67, "in_8.67_ang_of_line": {"rings_of_3_4_5_or_7_atoms": {"5": 4, "7": 8}, "atoms_without_their_four_usual_neighbours": {"Sb bonded to 3 Ga and 1 Sb": 4}}, "shortest_and_longest_bonds_ang": {"Ga–Sb": [2.6, 2.78], "Sb–Sb": [2.91, 2.91]}, "least_and_greatest_bond_angle_deg": [95, 134]}, "at_the_core": {"ang_from_the_core's_middle": 4.6, "side": "away from the extra half-plane (stretched)", "clean_site's_Voronoi_volume_percent_over_the_crystal's": 6.3, "clean_site's_neighbours": {"Sb": 4}, "electron's_potential_energy_at_the_clean_site_over_the_far_atoms'_eV": -0.3, "nearest_atoms": "4 Sb at 2.81–2.89 Å", "ang_off_its_site": 0.04, "host_atoms_that_moved_over_0.3_bonds": 0, "Lowdin_charge_e": 0.0, "moment_added_to_the_cell_muB": 0.0, "atoms": ["In 0.00 0.00 0.00", "Sb 1.49 -0.78 2.26", "Sb 1.52 -0.81 -2.25", "Sb -0.02 2.85 0.00", "Sb -2.76 -0.87 0.13", "Ga 0.15 0.15 -4.33", "Ga 1.78 -3.41 2.07", "Ga 0.15 0.15 4.40", "Ga -3.87 0.08 -2.11", "Ga -1.28 3.70 2.19", "Ga 2.53 3.71 -0.01", "Ga -1.28 3.72 -2.18", "Ga 3.98 0.17 2.17", "Ga -3.89 0.06 2.33", "Sb 0.73 -4.48 -0.24", "Ga 3.98 0.18 -2.19", "Ga 2.02 -3.44 -2.31"]}, "in_the_perfect_crystal": {"nearest_atoms": "4 Sb at 2.79 Å", "ang_off_its_site": 0.0, "host_atoms_that_moved_over_0.3_bonds": 0, "Lowdin_charge_e": -0.02, "moment_added_to_the_cell_muB": 0.0, "relaxation_volume_from_the_cell's_pressure_ang3": 11.9, "atoms": ["In 0.00 0.00 0.00", "Sb 1.32 -0.93 -2.27", "Sb 1.32 -0.93 2.28", "Sb 0.00 2.79 0.00", "Sb -2.63 -0.93 0.00", "Ga 0.00 0.00 4.37", "Ga 0.00 0.00 -4.37", "Ga -1.26 3.58 2.19", "Ga 2.53 3.58 0.00", "Ga 3.79 0.00 2.19", "Ga -3.79 0.00 2.19", "Ga 3.79 0.00 -2.19", "Ga -3.79 0.00 -2.19", "Ga -2.53 -3.57 0.00", "Ga -1.26 3.58 -2.19", "Ga 1.27 -3.58 2.19", "Ga 1.27 -3.58 -2.19"]}}, "notes_on_the_results": {"doubts": ["In r²SCAN the clean cell would itself take up charge at that Fermi level, so the neutral line isn't the true reference there.", "Our DFT code warned of gap_may_close in HSE06 and the dielectric-dependent r²SCAN hybrid."]}, "run_times": ["r²SCAN relaxation of the host alone in the dipole's cell, with a search for lower electronic states, in our DFT code (576 atoms): 64 s on one H100.", "a search of a defect's sites and shapes, with the learned potential PET-MAD, 2 runs (576 atoms): 188 to 400 s each on 16 vCPUs (AMD EPYC).", "r²SCAN relaxation of the defect in the dipole's cell, with a search for lower electronic states, in our DFT code, 30 runs (576 atoms): 60 to 187 s each on one H100.", "relaxations with a learned potential, and not DFT, 7 runs (576 atoms): 2 to 11 s each on one shared H100.", "r²SCAN relaxation of the host after the guest has left, in the dipole's cell, with a search for lower electronic states, in our DFT code, 4 runs (576 atoms): 72 to 97 s each on one H100.", "HSE06 single point of the defect in the dipole's cell, with a search for lower electronic states, in our DFT code, 3 runs (576 atoms): 143 to 166 s each on one H100.", "HSE06 single point of the host alone in the dipole's cell, with a search for lower electronic states, in our DFT code (576 atoms): 132 s on one H100.", "r²SCAN relaxation of carriers that the clean core traps, in the dipole's cell, with a search for lower electronic states, in our DFT code, 2 runs (576 atoms): 67 to 74 s each on one H100.", "HSE06 single point of carriers that the clean core traps, in the dipole's cell, with a search for lower electronic states, in our DFT code (576 atoms): 142 s on one H100.", "dielectric-dependent r²SCAN hybrid single point of the defect in the dipole's cell, with a search for lower electronic states, in our DFT code (576 atoms): 175 s on one H100.", "dielectric-dependent r²SCAN hybrid single point of the host alone in the dipole's cell, with a search for lower electronic states, in our DFT code (576 atoms): 180 s on one H100.", "r²SCAN relaxation of the host alone in the perfect supercell, with a search for lower electronic states, in our DFT code (576 atoms): 57 s on one H100.", "r²SCAN relaxation of the defect in the perfect supercell, with a search for lower electronic states, in our DFT code, 4 runs (576 atoms): 58 to 81 s each on one H100.", "HSE06 single point of the defect in the perfect supercell, with a search for lower electronic states, in our DFT code (576 atoms): 143 s on one H100.", "HSE06 single point of the host alone in the perfect supercell, with a search for lower electronic states, in our DFT code (576 atoms): 136 s on one H100.", "dielectric-dependent r²SCAN hybrid single point of the defect in the perfect supercell, with a search for lower electronic states, in our DFT code (576 atoms): 164 s on one H100.", "dielectric-dependent r²SCAN hybrid single point of the host alone in the perfect supercell, with a search for lower electronic states, in our DFT code (576 atoms): 161 s on one H100."]}